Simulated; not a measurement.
{"formula": "ThO2", "space_group": "Fm-3m", "property": "the gap and the moments in a hybrid functional", "method": {"name": "a hybrid functional, starting from the crystal as relaxed in r²SCAN", "program": "dft", "settings": {"hybrid": "r2SCANh"}, "run_in": "r²SCANh", "as_run": ["The DFT code calculated the crystal as relaxed in r²SCAN, with no atom moved, in r²SCANh, which has 10% exact exchange at every range, with the rest of exchange and correlation from r²SCAN."], "in_general": "Bands and any moments are made self-consistent in the hybrid from the ground state's magnetic order, with atoms held and without spin–orbit coupling. The less a crystal screens, the more exact exchange it needs. In our tests against 125 nonmagnetic solids' measured gaps, HSE06 was mostly nearer where PBE0 gave under 5 eV, which averaged 0.5 too wide. PBE0 was nearer above. Beyond 6.5 eV both fell short. The DFT code gives the levels and the moments, and our own scripts find the band edges among them."}, "notes": ["The DFT code calculated the crystal as relaxed in r²SCAN, with no atom moved, in r²SCANh, which has 10% exact exchange at every range, with the rest of exchange and correlation from r²SCAN."], "values": {"band_gap_by_r²SCANh_in_eV": 5.81}, "structure": {"cell": {"a": 5.602}, "sites": [["Th", "4a", 0, 0, 0], ["O", "8c", 0.25, 0.25, 0.25]], "relaxed_in": "r²SCAN", "starting_structure": "a measured one from the Crystallography Open Database"}, "notes_on_the_results": {"notes": ["Band gap (r²SCANh): 5.81 eV, indirect, from a point near k = (0.52, 0.52, 0) to a point near k = (0.66, 0.66, 0). At their nearest, the two edges' k-points lie 0.22 Å⁻¹ apart. The least direct gap is 5.90 eV, at a point near k = (0.6, 0.6, 0). r²SCAN's own gap is 4.91 eV, and its least direct gap is 4.99 eV. Here k is in the reciprocal axes of the conventional cell."]}, "run_times": {"this_calculation": ["r²SCANh single point with band energies (3 atoms, 5×5×5 k-mesh, bands at 5 k-points): 6 s on 16 vCPUs (AMD EPYC)."]}}